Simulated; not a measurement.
{"formula": "Ge8Se7S", "space_group": "P-1", "property": "point defect", "of": {"defect": "N on Se's site", "site": ["Se", "2i", 0.3936, 0.4076, 0.6505]}, "method": {"name": "r²SCAN+rVV10 supercell at one k-point, searched from several starting structures in PBEsol, corrected for its size, and set against HSE06's band edges, with the energies of the states that are stable or nearly so from a larger supercell of 192 atoms", "program": "VASP 6.6.1, with our DFT code for the band edges and the permittivity, and pydefect 0.10.1 for the correction", "known_error": "Twenty-four acceptors' levels were 0.26 eV from measured ones on average, and mostly too deep, and localised holes were up to 0.8 eV too deep; formation energies were 0.5 eV off for Schottky and Frenkel pairs, nearly all in halides, and a like calculation of neutral oxygen vacancies was 0.8 eV off; those tests had no larger supercell, with which 21 acceptors' error fell from 0.22 to 0.16 eV."}, "notes": ["N₂ is taken as no richer than at 1000 K and 1 bar, and all else is at 0 K."], "caution": "Some of these results are doubtful; see the notes after them.", "values": {"host_band_gap_eV": 1.41, "stable_charges": [0, -1], "further_charges_may_be_stable": true, "transition_levels": [{"charges": "0/-1", "above_valence_band_eV": 0.15, "below_conduction_band_eV": 1.26}], "formation_energy_with_fermi_level_at_valence_band_top_eV": {"+1": 2.51, "0": 2.33, "-1": 2.48}, "formation_energy_with_fermi_level_in_mid_gap_eV": 1.77, "growth_for_these_energies": {"favours_the_defect": "most", "chemical_potentials_from_elements_at_0_K_eV": {"N": -1.03, "Se": -0.48}, "in_equilibrium_with": ["the phases into which the crystal would decompose, in its place", "elemental Ge", "N₂ gas at 1000 K and 1 bar", "solid GeSe from Alexandria"]}, "unpaired_electrons": {"0": 1, "-1": 0}}, "structure": {"cell": {"a": 8.805, "b": 8.805, "c": 11.539, "alpha": 73.81, "beta": 73.65, "gamma": 62.17}, "sites": [["Ge", "2i", 0.088, 0.2162, 0.1227], ["Ge", "2i", 0.0898, 0.4721, 0.6256], ["Ge", "2i", 0.1533, 0.0244, 0.8768], ["Ge", "2i", 0.1587, 0.7781, 0.3762], ["Ge", "2i", 0.3332, 0.7267, 0.6297], ["Ge", "2i", 0.3495, 0.4641, 0.1214], ["Ge", "2i", 0.4004, 0.2845, 0.8785], ["Ge", "2i", 0.409, 0.0274, 0.3754], ["Se", "2i", 0.0305, 0.5211, 0.1459], ["Se", "2i", 0.1023, 0.0964, 0.3512], ["Se", "2i", 0.1471, 0.1537, 0.6481], ["Se", "2i", 0.2808, 0.7701, 0.1469], ["Se", "2i", 0.358, 0.3437, 0.3496], ["Se", "2i", 0.3936, 0.4076, 0.6505], ["Se", "2i", 0.4698, 0.9778, 0.8529], ["S", "2i", 0.2156, 0.7361, 0.8467]], "relaxed_in": "r²SCAN+rVV10", "starting_structure": "an ordered model of a disordered alloy, made by putting other elements into a structure from the Materials Project or the Crystallography Open Database and relaxing it with the learned potential PET-OMat"}, "ground_state": {"method": "r²SCAN+rVV10", "program": "our DFT code", "energy_above_hull_meV_per_atom": 30, "magnetic_order": "none"}, "notes_on_the_results": {"notes": ["Charges from +1 to −1 were calculated, in a supercell of 96 atoms whose images lie 12.4 Å apart. There, at one mean-value k-point, away from Γ, VASP relaxed 53 defect structures with PBEsol, and then, with r²SCAN+rVV10, the best at each charge that the defect held. A relaxation stops, often at its first step in the second functional, once it is predicted to gain under 4 meV more in the first or 8 meV in the second, and that gain is counted. One that runs out of steps may have up to 50 meV left. The size correction (after Kumagai and Oba) uses a static permittivity of 17 to 22 by axis. Each of three sites of Se had its own search through the charges. The numbers here are for the site Se6, on which the defect costs least in r²SCAN+rVV10, to within 0.05 eV, at a charge of 0. Of the seven sites that Se has, only three were calculated.", "Aligned by the mean electrostatic potential, HSE06's valence-band top lies 0.14 eV below r²SCAN+rVV10's, and its conduction-band bottom 0.20 eV above r²SCAN+rVV10's, whose gap is 1.07 eV with the supercell's settings. Unless it is said below, a deep level stays put while those edges move, so its depth changes by that edge's shift.", "With r²SCAN+rVV10, VASP also relaxed the states that are stable or nearly so in a larger supercell, of 192 atoms whose images lie 16.4 Å apart, and corrected them likewise. That changed their energies by −0.01 eV at +1, 0.00 eV at 0, +0.01 eV at 0 with the hole trapped and −0.02 eV at −1. The results include those changes, while the structures and any other state's energy are the first cell's. Counting from the valence-band top, the first cell alone gave (0/−1) at 0.17 eV.", "At the level (0/−1) the hole is localised on and around one Ge (one with 1 N and 2 Se neighbours), though it is at the point of spreading. Its energy is taken from the orbital that it empties, in the distorted cell with that orbital filled, since r²SCAN would spread it out, and moves with the valence-band top from r²SCAN to HSE06. It isn't known whether the defect can turn positive, since no starting structure put a second hole into the first one's distortion.", "At a charge of −1, it has 3 Ge at 1.93 Å, where Se had 3 Ge at 2.55 Å, and lies 0.5 Å off the site. At a charge of 0 the defect has the localised hole. 18% of its orbital is on one Ge, with 12% on one N and 6% on one Se nearby. The Ge's bond to N, of 1.92 Å, shortens by 0.02 Å, and its 2 bonds to Se, of 2.66 Å, shorten by 0.12 Å.", "These energies put the crystal 30 meV per atom above its competing phases of other formulas, which is within the functional's error, so it is taken as level with them, which narrows the chemical potentials' range or fixes them.", "At a charge of +1 at least one starting structure didn't settle, or rearranged the whole cell, and is left out.", "The levels on the other sites are only for information, and are from r²SCAN+rVV10's energies in the first supercell, counted from HSE06's valence-band top. On Se1 it costs 0.03 eV more in mid-gap, and has (0/−1) at 0.19 eV. On Se2 it costs 0.03 eV more in mid-gap, and has (0/−1) at 0.17 eV.", "These further numbers aren't settled. The distortion that traps the hole costs 0.20 eV, so that its light would peak at 1.06 eV.", "At a charge of +1, where it isn't stable, the last carriers may be the band's own, which only so small a cell holds near the defect. At a charge of 0 the hole is no deeper than so loose a carrier can come out too deep, so it may not be localised at all. In GaN, two holes that spread as far over their neighbours as this one still came out about 0.2 eV too deep in the larger supercell. Only the nearest neighbours are listed, so longer bonds may be left out. An element's sites are numbered in the order in which the structure lists them.", "The remaining notes are on the crystal's structure and ground state.", "At its size, the gap in r²SCAN+rVV10 is typically 20 to 40% too narrow, by our tests, and can be under half the real one."]}, "run_times": {"this_property": ["Our DFT code, r²SCAN single point, 2 runs (32 atoms): 56 s (18 k-points) and 95 s (60 k-points) on 4 vCPUs (Intel Xeon).", "Our DFT code, r²SCAN single point with band energies (32 atoms, 18 k-points, bands at 68 k-points): 4 s on one H100 GPU.", "Our DFT code, r²SCAN single point with band energies, 2 runs (32 atoms): 54 s (32 k-points, bands at 4 k-points) and 77 s (18 k-points, bands at 52 k-points) on 4 vCPUs (Intel Xeon 6975P-C).", "Our DFT code, HSE06 single point with band energies (32 atoms, 12 k-points, bands at 9 k-points): 14 min on 32 vCPUs (Intel Xeon).", "Our DFT code, r²SCAN DFPT Γ-point phonons, permittivity and Born charges with their ground state (32 atoms, 48 k-points, 100-point k-mesh for the density and further k-points of its own for the field's response): 9.6 min on 32 vCPUs (AMD EPYC).", "pydefect, finite-size charge corrections, 71 runs: 2 to 4 s each on 4 vCPUs, summing to 3.2 min.", "Its runs, timed or not, include those on the perfect crystal, and any on an element, but not those behind its hull of competing phases."]}}